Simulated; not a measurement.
{"formula": "CsRbPtH2", "space_group": "R3m", "property": "point defect", "of": {"defect": "Cs vacancy"}, "method": {"name": "r²SCAN+rVV10 supercell at one k-point, searched from several starting structures in PBEsol, corrected for its size, and set against HSE06's band edges", "program": "VASP 6.6.1, with our DFT code for the band edges and the permittivity, and pydefect 0.10.1 for the correction"}, "notes": ["Charges from +3 to −1 were calculated, in a supercell of 50 atoms whose images lie 10.7 Å apart. There, at one mean-value k-point, away from Γ, VASP relaxed eleven defect structures with PBEsol, and then, with r²SCAN+rVV10, the best at each charge that the defect held. A relaxation stops, often at its first step in the second functional, once it is predicted to gain under 4 meV more in the first or 8 meV in the second, and that gain is counted. One that runs out of steps may have up to 50 meV left. The size correction (after Kumagai and Oba) uses a static permittivity of 5.5 to 5.9 by axis.", "The remaining notes are on the crystal's structure and ground state.", "The gap in r²SCAN+rVV10 is typically 20 to 30% too narrow, by our tests.", "With spin–orbit coupling a gap in r²SCAN+rVV10 is usually too narrow, so it needn't be nearer the real one than the gap without."], "caution": "Some of these results are doubtful; see the notes after them.", "values": {"stable_charges": null, "transition_levels": null, "formation_energy_with_fermi_level_at_valence_band_top_eV": null, "formation_energy_with_fermi_level_in_mid_gap_eV": null}, "structure": {"cell": {"a": 5.33, "c": 17.868}, "sites": [["Cs", "3a", 0, 0, 0], ["Rb", "3a", 0, 0, 0.4905], ["Pt", "3a", 0, 0, 0.7427], ["H", "3a", 0, 0, 0.6494], ["H", "3a", 0, 0, 0.8348]], "relaxed_in": "r²SCAN+rVV10", "starting_structure": "a calculated one from the Open Quantum Materials Database"}, "ground_state": {"method": "r²SCAN+rVV10", "program": "our DFT code", "energy_above_hull_meV_per_atom": 24, "magnetic_order": "none"}, "notes_on_the_results": {"notes": ["The band edges are HSE06's, by our DFT code, 3.2 eV apart. Aligned by the mean electrostatic potential, HSE06's valence-band top lies 0.37 eV below r²SCAN+rVV10's, and its conduction-band bottom 0.39 eV above r²SCAN+rVV10's, whose gap is 2.47 eV with the supercell's settings. These values leave out spin–orbit coupling, which narrows the ground state's gap by 0.45 eV. Unless it is said below, a deep level stays put while those edges move, so its depth changes by that edge's shift.", "The defect's levels aren't settled, since at a charge of +2 and 0 a run didn't finish or didn't settle, and at a charge of +3 the whole cell rearranged. Started from the same rearrangement, the perfect supercell gains nothing that matters in PBEsol, so the rearrangement is the defect's own, and reaches too far for this cell.", "The study goes on without counting those runs of the defect, so none of the numbers below is settled. That leaves no calculated state at a charge of +3 and +2, though one there may be stable. It may lie far lower, so any formation energy below may be far too high, and any charge beyond those that were calculated is a guess. As the Fermi level rises through the gap, the defect's charge goes from 0 to −1. (0/−1) lies 1.34 eV above the valence-band top and 1.89 eV below the conduction-band bottom: its hole traps itself on a single Pt (one with 2 H neighbours). That comes from the closed shell's own orbital, counted from the band edge, which avoids the self-interaction that spreads such a carrier. This level moves with that edge, so HSE06's shift is no part of its depth.", "At a charge of −1, its 4 nearest H (at first 2.95 to 3.09 Å away) move about 0.1 Å outwards, and its 3 nearest Pt (at first 3.36 Å away) move about 0.15 Å outwards. At a charge of 0 the defect has the trapped hole. 96% of its orbital is on one Pt. The Pt's 2 bonds to H, of 1.66 Å, shorten by 0.01 Å.", "Formation energy, not settled: 2.49 eV with the Fermi level in mid-gap (2.76 eV at the valence-band top and 0.87 eV at the conduction-band bottom), under the conditions of growth that favour the defect most, with a chemical potential, counted from the element at 0 K, of −0.08 eV for Cs, in equilibrium with elemental Rb, solid RbPt₂ (structure by analogy), solid Cs₂PtH₂ (structure by analogy) and solid Rb₂PtH₄ from the Materials Project. These energies put the crystal 24 meV per atom above its competing phases of other formulas, which is within the functional's error, so it is taken as level with them, which narrows the chemical potentials' range or fixes them.", "At a charge of 0 the defect can capture an electron from the conduction-band bottom, which frees 1.89 eV. Its luminescence isn't settled, since its levels aren't, so these numbers are only for information. The atoms then move, by 6.0 amu^½ Å in mass-weighted distance, and give 0.51 eV to phonons, so the emission peaks at 1.38 eV. Of that relaxation, 0.23 eV is the correction for the cell's size, mostly for the ions' polarisation beyond it. The motion and its forces are only those within the cell. By the forces that set off that motion, the phonons' mean energy is 27 meV, and so the Huang–Rhys factor is 19. That makes the band 0.27 eV wide at half its height in the cold, and 0.40 eV at 300 K. The two states' parabolas cross 0.94 eV up, which is the classical barrier to capture without light. Any error in HSE06's gap passes into these energies.", "At a charge of +3 and +2 at least one starting structure didn't settle, or rearranged the whole cell, and is left out.", "These further numbers aren't settled. A state at a charge of +3 isn't counted, since the whole cell rearranged. If it is counted, then by r²SCAN+rVV10's own states, at +3, +1 and −1, without the trapped one, (+3/−1) lies 1.33 eV above the valence-band top."], "on_the_method": {"known_error": "This sort of defect wasn't checked systematically, but donors' levels deeper than 0.1 eV were 0.4 eV from measured ones on average, and anion vacancies' 0.6 eV; formation energies were 0.5 eV off for Schottky and Frenkel pairs, nearly all in halides, and a like calculation of neutral oxygen vacancies was 0.8 eV off."}}, "run_times": {"this_property": ["Our DFT code, r²SCAN single point, 2 runs (5 atoms): 4 s (108 k-points) and 7 s (245 k-points) on 4 vCPUs (AMD EPYC).", "Our DFT code, r²SCAN single point with band energies, 4 runs (5 atoms): from 4 s (196 k-points, bands at 4 k-points) to 8 s (108 k-points, bands at 38 k-points) on 4 vCPUs (AMD EPYC), summing to 27 s.", "Our DFT code, HSE06 single point with band energies, 2 runs (5 atoms, 108 k-points): 18 s (bands at 1 k-point) and 50 s (bands at 2 k-points) on 16 vCPUs.", "Our DFT code, r²SCAN DFPT Γ-point phonons, permittivity and Born charges with their ground state (5 atoms, 100 k-points, further k-points of its own for the field's response): 19 s on 4 vCPUs (AMD EPYC).", "pydefect, finite-size charge corrections, 20 runs: 1 to 3 s each on 4 vCPUs, summing to 40 s.", "Its runs, timed or not, include those on the perfect crystal, and any on an element, but not those behind its hull of competing phases."]}}